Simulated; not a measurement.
{"formula": "YIn(AsO4)2", "space_group": "I-4m2", "property": "large polarons", "method": {"name": "r²SCAN, by Fröhlich's model and Feynman's solution of it, from the band masses, the Born charges and the vibrations at Γ", "program": "dft", "known_error": "In our tests on six simple semiconductors and halides, the electrons' coupling lay within 20% of the value that follows from measurements in five (listed by Devreese, arXiv:cond-mat/0004497) and was half of it in CuCl (whose measured phonon we took from memory), and holes, edges of d or f bands and compounds of Pb, Bi or Po weren't tested."}, "notes": ["Spin–orbit coupling is left out. Where an edge is made of the levels of In or As, other than s levels, it can change that carrier's mass severalfold, and the other values change with the mass.", "Masses are in electron masses, at the polar phonons' energy from each band edge, and α is the Fröhlich coupling. The model leaves out short-range forces, which can trap a carrier whatever its α.", "Here k is in the reciprocal vectors of the cell that is given.", "The remaining notes are on the crystal's structure and ground state.", "The gap in r²SCAN is typically 20 to 30% too narrow, by our tests."], "values": {"electron_frohlich_coupling": 1.74, "electron_polaron_binding_meV": 107, "electron_polaron_mass_m_e": 0.51, "hole_frohlich_coupling": 5.16, "hole_polaron_binding_meV": 335, "hole_polaron_mass_m_e": 16, "mean_longitudinal_polar_phonon_meV": 60}, "structure": {"cell": {"a": 6.975, "c": 6.228}, "sites": [["Y", "2a", 0, 0, 0], ["In", "2c", 0, 0.5, 0.25], ["As", "2b", 0, 0, 0.5], ["As", "2d", 0, 0.5, 0.75], ["O", "8i", 0.1842, 0, 0.6769], ["O", "8i", 0.3198, 0, 0.0698]], "relaxed_in": "r²SCAN", "starting_structure": "a calculated one, made by putting other elements into a structure from the Materials Project or the Crystallography Open Database and relaxing it with the learned potential PET-OMat"}, "ground_state": {"method": "r²SCAN", "program": "dft", "energy_above_hull_meV_per_atom": 27, "magnetic_order": "none"}, "notes_on_the_results": {"notes": ["ε∞ is 3.54 and ε₀ is 10.1, and 1/ε∞ − 1/ε₀, as a mean over directions, is 0.184. The longitudinal polar modes that screen most lie between 30 and 114 meV. One mean stands for them only roughly.", "Electrons, at Γ: the conductivity mass is 0.37, and α uses ⟨√m⟩² = 0.37. Summed over the polar modes, α is 1.74, and with a mean phonon of 60 meV the length √(ħ/2mω) is 13.2 Å. The polaron is bound by 107 meV, and its mass is 0.51.", "Holes, at a point near k = (0, 0, 0.23): the conductivity mass is 3.2, and α uses ⟨√m⟩² = 3.3. Summed over the polar modes, α is 5.16, and with a mean phonon of 60 meV the length √(ħ/2mω) is 4.4 Å. The polaron is bound by 335 meV, and its mass is 16. So heavy a carrier, with so short a length, may really be a small polaron, which this model doesn't describe. Another valley at the zone-boundary point k = (0.5, 0, 0.5), 0.05 eV further from the gap, is left out."]}, "run_times": {"this_property": ["r²SCAN DFPT Γ-point phonons, permittivity and Born charges with their ground state (12 atoms, 4×4×4 k-mesh, further k-points of its own for the field's response): 26 s on 16 vCPUs (Intel Xeon).", "r²SCAN single point with band energies, 6 runs (12 atoms, 4×4×4 k-mesh): from 8 s (bands at 1 k-point) to 21 s (bands at 50 k-points) on 4 vCPUs (Intel Xeon), summing to 81 s.", "Together these used 12 vCPU-minutes."]}}